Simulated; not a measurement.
{"formula": "SiC", "space_group": "P6_3mc", "property": "orbital make-up of the electronic states", "method": {"name": "r²SCAN, with Löwdin's projections of the states", "program": "our DFT code", "known_error": "In our tests on 61 crystals, our DFT code and VASP agreed within 0.05 eV on a centre and 1 point on a share nine times in ten, but another choice of orbitals often changes a share by 10 to 60% of itself, and typically moves a centre by 0.1 eV, or by 0.3 for an early metal's d and 0.7 for a metal's p."}, "notes": ["Our DFT code projects the states on free atoms' orbitals, made orthogonal by Löwdin's method, and our own script averages over energy, so counts and shares are approximate.", "A shell's centre is the mean energy of the middle 80% of its filled states, over all its element's atoms, and its marks are the means around their 10% and 90% points. Its count includes its share of the bonds, so a formally empty shell has one too.", "Energies are from the valence-band top, and states are counted down to −17 eV. A shell may have gaps between its marks, so its centre is a mean and needn't be a level. Weight in a distant band can pull a mark far out, and the centre too.", "The shares of the highest filled and the lowest empty state are means over any states that are degenerate with them. Those within 0.3 eV can differ, since a flatter band nearby can outweigh that state.", "The remaining notes are on the crystal's structure and ground state.", "The gap in r²SCAN is typically 20 to 30% too narrow, by our tests."], "caution": "Some of these results are doubtful; see the notes after them.", "values": {"filled_shells": {"Si 3p": {"electrons_per_atom": 2.0, "centre_eV": null, "lower_mark_eV": null, "upper_mark_eV": -1.7}, "C 2p": {"electrons_per_atom": 3.8, "centre_eV": -3.66, "lower_mark_eV": -7.7, "upper_mark_eV": -1.1}}, "shares_within_0.3_eV_of_the_valence_band_top_percent": {"C 2p": 88, "Si 3p": 7, "the rest": 4}, "shares_within_0.3_eV_of_the_conduction_band_bottom_percent": {"Si 3p": 49, "C 2p": 7, "the rest": 44}, "shares_of_the_highest_filled_state_percent": {"C 2p": 92, "Si 3p": 4, "the rest": 4}, "shares_of_the_lowest_empty_state_percent": {"Si 3p": 49, "C 2p": 8, "the rest": 42}}, "structure": {"cell": {"a": 3.079, "c": 15.106}, "sites": [["Si", "2a", 0, 0, 0], ["Si", "2b", "1/3", "2/3", 0.1668], ["Si", "2b", "1/3", "2/3", 0.8333], ["C", "2a", 0, 0, 0.3746], ["C", "2b", "1/3", "2/3", 0.0418], ["C", "2b", "1/3", "2/3", 0.7083]], "relaxed_in": "r²SCAN", "starting_structure": "a measured one from the Crystallography Open Database"}, "ground_state": {"method": "r²SCAN", "program": "our DFT code", "energy_above_hull_meV_per_atom": 0, "magnetic_order": "none"}, "notes_on_the_results": {"notes": ["Part of Si 3p lies far down, among the s bands, which pull its lower mark down to −13.2 eV, and can pull its centre too, which comes out at −6.19 eV, so neither is given as a value.", "The rest of the states lies in shells that aren't named, such as most elements' outer s, or in no orbital, as between the atoms. At the conduction-band bottom it is so large that the named shells are a poor description.", "The remaining notes are on the crystal's structure and ground state.", "One structure of this formula that might lie lower, SiC (a second form in space group R3m, with 98 atoms in its primitive cell), went uncalculated, so the energy above the hull may be too low."]}, "run_times": {"this_property": ["Our DFT code, r²SCAN single point with density of states (12 atoms, 300 k-points, 1,764-point k-mesh for the density of states): 13 s on 16 vCPUs (AMD EPYC)."]}}